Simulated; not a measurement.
{"series": "The ions of La(NMe2)2X, in the gas", "what_changes": "the ligand X", "about": "These values are gathered from the members' own records, and the series may have further members that aren't given here. A pair of members is compared in the methods that have both. The methods disagree on it if two put it in opposite orders, each by more than any stated margin, and it's otherwise too close to tell if one is within that margin. Signs are counted likewise. A percentage is null where the mean size is within the margin. Agreement between methods doesn't show that they're right.", "quantities": [{"quantity": "the vertical ionisation energy, in eV", "methods_and_checks": ["Single points in PySCF, in a triple-zeta basis with diffuse functions (quadruple zeta for CCSD(T)), on ωB97X-D3(BJ) structures, with a shared spin–orbit shift and, unless the value is vertical, zero-point energy. A member may never have been made. The check that follows covers only the members that are marked as within it. On 24 measured vertical ionisation energies of transition metals' compounds (d⁰ and d¹⁰ halides and oxides, metallocenes and two carbonyls), ωB97M-V is off by a mean of 0.22 eV (2.3%), which passes the limit of 5% that was set beforehand, as do its trends."], "members": [{"member": "LaH(NMe2)2 (X = H)", "ωB97M-V": 7.61, "PBE0-D3(BJ)": 7.16, "r²SCAN-D4": 6.91, "B2GP-PLYP-D3(BJ)": 7.58, "CCSD(T)": 7.63}, {"member": "La(NH2)(NMe2)2 (X = NH2, amido)", "ωB97M-V": 7.31, "PBE0-D3(BJ)": 6.8, "r²SCAN-D4": 6.51, "B2GP-PLYP-D3(BJ)": 7.28, "CCSD(T)": 7.3}, {"member": "La(NMe2)3 (X = NMe2, dimethylamido)", "ωB97M-V": 7.2, "PBE0-D3(BJ)": 6.58, "r²SCAN-D4": 6.25, "B2GP-PLYP-D3(BJ)": 7.15}, {"member": "La(NMe2)2(OH) (X = OH, hydroxo)", "ωB97M-V": 7.3, "PBE0-D3(BJ)": 6.88, "r²SCAN-D4": 6.62, "B2GP-PLYP-D3(BJ)": 7.29, "CCSD(T)": 7.34}], "agreement": {"margin": 0.05, "all methods": {"on_each_member's_sign": {"agree": 4, "disagree": 0}, "on_each_pair's_order": {"agree": 5, "disagree": 0, "too_close_to_tell": 1}}, "PBE0-D3(BJ) against ωB97M-V": {"on_each_member's_sign": {"agree": 4, "disagree": 0}, "on_each_pair's_order": {"agree": 5, "disagree": 0, "too_close_to_tell": 1}, "mean_difference": -0.5, "mean_absolute_difference_as_percent_of_the_mean_size": 6.8, "mean_absolute_difference_in_changes_between_members_as_percent_of_their_mean_size": 53.2}, "r²SCAN-D4 against ωB97M-V": {"on_each_member's_sign": {"agree": 4, "disagree": 0}, "on_each_pair's_order": {"agree": 5, "disagree": 0, "too_close_to_tell": 1}, "mean_difference": -0.782, "mean_absolute_difference_as_percent_of_the_mean_size": 10.6, "mean_absolute_difference_in_changes_between_members_as_percent_of_their_mean_size": 73.4}, "B2GP-PLYP-D3(BJ) against ωB97M-V": {"on_each_member's_sign": {"agree": 4, "disagree": 0}, "on_each_pair's_order": {"agree": 5, "disagree": 0, "too_close_to_tell": 1}, "mean_difference": -0.03, "mean_absolute_difference_as_percent_of_the_mean_size": 0.4, "mean_absolute_difference_in_changes_between_members_as_percent_of_their_mean_size": 9.7}, "CCSD(T) against ωB97M-V": {"on_each_member's_sign": {"agree": 3, "disagree": 0}, "on_each_pair's_order": {"agree": 2, "disagree": 0, "too_close_to_tell": 1}, "mean_difference": 0.0167, "mean_absolute_difference_as_percent_of_the_mean_size": 0.3, "mean_absolute_difference_in_changes_between_members_as_percent_of_their_mean_size": 16.1}}}, {"quantity": "the adiabatic ionisation energy, in eV", "methods_and_checks": ["Single points in PySCF, in a triple-zeta basis with diffuse functions (quadruple zeta for CCSD(T)), on ωB97X-D3(BJ) structures, with a shared spin–orbit shift and, unless the value is vertical, zero-point energy. A member may never have been made. Each ion has the lowest form that any start reached. Other isomers weren't searched for, and may lie lower. The check that follows covers only the members that are marked as within it. On 23 measured adiabatic ionisation energies of transition metals' compounds (small oxides, carbonyls, Cp compounds and three monofluorides), ωB97M-V is off by a mean of 0.22 eV (2.9%), which passes the limit of 5% that was set beforehand, as do its trends."], "members": [{"member": "LaH(NMe2)2 (X = H)", "ωB97M-V": 6.89, "PBE0-D3(BJ)": 6.71, "r²SCAN-D4": 6.56, "B2GP-PLYP-D3(BJ)": 6.87, "CCSD(T)": 6.93}, {"member": "La(NH2)(NMe2)2 (X = NH2, amido)", "ωB97M-V": 6.65, "PBE0-D3(BJ)": 6.51, "r²SCAN-D4": 6.38, "B2GP-PLYP-D3(BJ)": 6.65, "CCSD(T)": 6.72}, {"member": "La(NMe2)3 (X = NMe2, dimethylamido)", "ωB97M-V": 6.52, "PBE0-D3(BJ)": 6.37, "r²SCAN-D4": 6.24, "B2GP-PLYP-D3(BJ)": 6.5}, {"member": "La(NMe2)2(OH) (X = OH, hydroxo)", "ωB97M-V": 6.56, "PBE0-D3(BJ)": 6.4, "r²SCAN-D4": 6.25, "B2GP-PLYP-D3(BJ)": 6.54, "CCSD(T)": 6.61}], "agreement": {"margin": 0.05, "all methods": {"on_each_member's_sign": {"agree": 4, "disagree": 0}, "on_each_pair's_order": {"agree": 5, "disagree": 0, "too_close_to_tell": 1}}, "PBE0-D3(BJ) against ωB97M-V": {"on_each_member's_sign": {"agree": 4, "disagree": 0}, "on_each_pair's_order": {"agree": 5, "disagree": 0, "too_close_to_tell": 1}, "mean_difference": -0.157, "mean_absolute_difference_as_percent_of_the_mean_size": 2.4, "mean_absolute_difference_in_changes_between_members_as_percent_of_their_mean_size": 10.8}, "r²SCAN-D4 against ωB97M-V": {"on_each_member's_sign": {"agree": 4, "disagree": 0}, "on_each_pair's_order": {"agree": 5, "disagree": 0, "too_close_to_tell": 1}, "mean_difference": -0.297, "mean_absolute_difference_as_percent_of_the_mean_size": 4.5, "mean_absolute_difference_in_changes_between_members_as_percent_of_their_mean_size": 17.5}, "B2GP-PLYP-D3(BJ) against ωB97M-V": {"on_each_member's_sign": {"agree": 4, "disagree": 0}, "on_each_pair's_order": {"agree": 5, "disagree": 0, "too_close_to_tell": 1}, "mean_difference": -0.015, "mean_absolute_difference_as_percent_of_the_mean_size": 0.2, "mean_absolute_difference_in_changes_between_members_as_percent_of_their_mean_size": 5.0}, "CCSD(T) against ωB97M-V": {"on_each_member's_sign": {"agree": 3, "disagree": 0}, "on_each_pair's_order": {"agree": 3, "disagree": 0}, "mean_difference": 0.0533, "mean_absolute_difference_as_percent_of_the_mean_size": 0.8, "mean_absolute_difference_in_changes_between_members_as_percent_of_their_mean_size": 9.1}}}, {"quantity": "the adiabatic electron affinity, in eV", "methods_and_checks": ["Single points in PySCF, in a triple-zeta basis with diffuse functions (quadruple zeta for CCSD(T)), on ωB97X-D3(BJ) structures, with a shared spin–orbit shift and, unless the value is vertical, zero-point energy. A member may never have been made. Each ion has the lowest form that any start reached. Other isomers weren't searched for, and may lie lower. The check that follows covers only the members that are marked as within it. On 36 measured adiabatic electron affinities of transition metals' compounds (mostly oxides and carbonyls, with only two halides), ωB97M-V is off by a mean of 0.20 eV (9.8%), which passes the limit of 12% that was set beforehand, as do its trends."], "members": [{"member": "LaH(NMe2)2 (X = H)", "ωB97M-V": 0.29, "PBE0-D3(BJ)": 0.44, "r²SCAN-D4": 0.47, "B2GP-PLYP-D3(BJ)": 0.39, "CCSD(T)": 0.45}, {"member": "La(NH2)(NMe2)2 (X = NH2, amido)", "ωB97M-V": 0.19, "PBE0-D3(BJ)": 0.32, "r²SCAN-D4": 0.36, "B2GP-PLYP-D3(BJ)": 0.29, "CCSD(T)": 0.36}, {"member": "La(NMe2)3 (X = NMe2, dimethylamido)", "ωB97M-V": 0.26, "PBE0-D3(BJ)": 0.42, "r²SCAN-D4": 0.45, "B2GP-PLYP-D3(BJ)": 0.37}, {"member": "La(NMe2)2(OH) (X = OH, hydroxo)", "ωB97M-V": 0.25, "PBE0-D3(BJ)": 0.41, "r²SCAN-D4": 0.44, "B2GP-PLYP-D3(BJ)": 0.37, "CCSD(T)": 0.42}], "agreement": {"margin": 0.05, "all methods": {"on_each_member's_sign": {"agree": 4, "disagree": 0}, "on_each_pair's_order": {"agree": 3, "disagree": 0, "too_close_to_tell": 3}}, "PBE0-D3(BJ) against ωB97M-V": {"on_each_member's_sign": {"agree": 4, "disagree": 0}, "on_each_pair's_order": {"agree": 3, "disagree": 0, "too_close_to_tell": 3}, "mean_difference": 0.15, "mean_absolute_difference_as_percent_of_the_mean_size": 60.6, "mean_absolute_difference_in_changes_between_members_as_percent_of_their_mean_size": 32.3}, "r²SCAN-D4 against ωB97M-V": {"on_each_member's_sign": {"agree": 4, "disagree": 0}, "on_each_pair's_order": {"agree": 3, "disagree": 0, "too_close_to_tell": 3}, "mean_difference": 0.182, "mean_absolute_difference_as_percent_of_the_mean_size": 73.7, "mean_absolute_difference_in_changes_between_members_as_percent_of_their_mean_size": 22.6}, "B2GP-PLYP-D3(BJ) against ωB97M-V": {"on_each_member's_sign": {"agree": 4, "disagree": 0}, "on_each_pair's_order": {"agree": 3, "disagree": 0, "too_close_to_tell": 3}, "mean_difference": 0.107, "mean_absolute_difference_as_percent_of_the_mean_size": 43.4, "mean_absolute_difference_in_changes_between_members_as_percent_of_their_mean_size": 22.6}, "CCSD(T) against ωB97M-V": {"on_each_member's_sign": {"agree": 3, "disagree": 0}, "on_each_pair's_order": {"agree": 2, "disagree": 0, "too_close_to_tell": 1}, "mean_difference": 0.167, "mean_absolute_difference_as_percent_of_the_mean_size": 68.5, "mean_absolute_difference_in_changes_between_members_as_percent_of_their_mean_size": 10.0}}}, {"quantity": "the peak of the total cross section for ionisation by electrons, in Å²", "methods_and_checks": ["The binary-encounter-Bethe (BEB) model, on PySCF's Hartree–Fock orbitals with its threshold moved to DFT's ionisation energy, or on G₀W₀'s levels from ωB97X-D3(BJ). Both have core potentials beyond Ne. On 1 measured peak cross section of a transition metal's compound, BEB on Hartree–Fock's levels is off by 0.30 Å² (2.0%), but that is too few to judge."], "members": [{"member": "LaH(NMe2)2 (X = H)", "BEB on Hartree–Fock's levels": 22.0, "BEB on G₀W₀'s levels": 25.0}, {"member": "La(NH2)(NMe2)2 (X = NH2, amido)", "BEB on Hartree–Fock's levels": 24.3, "BEB on G₀W₀'s levels": 27.8}, {"member": "La(NMe2)3 (X = NMe2, dimethylamido)", "BEB on Hartree–Fock's levels": 29.4, "BEB on G₀W₀'s levels": 33.8}, {"member": "La(NMe2)2(OH) (X = OH, hydroxo)", "BEB on Hartree–Fock's levels": 23.2, "BEB on G₀W₀'s levels": 26.6}], "agreement": {"BEB on G₀W₀'s levels against BEB on Hartree–Fock's levels": {"on_each_member's_sign": {"agree": 4, "disagree": 0}, "on_each_pair's_order": {"agree": 6, "disagree": 0}, "mean_difference": 3.58, "mean_absolute_difference_as_percent_of_the_mean_size": 14.5, "mean_absolute_difference_in_changes_between_members_as_percent_of_their_mean_size": 18.5}}}, {"quantity": "the mean static electronic polarisability, in Å³", "methods_and_checks": ["ωB97M-V without its VV10 term, in PySCF, with all electrons in x2c-TZVPPall and diffuse functions. The polarisability is the electronic part alone, from the dipole in small static fields. The check that follows covers only the members that are marked as within it. On 16 measured polarisabilities (of hydrides, halides, three metallocenes and OsO4), ωB97M-V is off by a mean of 0.31 Å³ (3.6%), which passes the limit of 6% that was set beforehand, as do its trends."], "members": [{"member": "LaH(NMe2)2 (X = H)", "ωB97M-V": 19.2}, {"member": "La(NH2)(NMe2)2 (X = NH2, amido)", "ωB97M-V": 19.8}, {"member": "La(NMe2)3 (X = NMe2, dimethylamido)", "ωB97M-V": 23.8}, {"member": "La(NMe2)2(OH) (X = OH, hydroxo)", "ωB97M-V": 18.6}]}]}